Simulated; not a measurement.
{"formula": "Ca2Ag9In", "space_group": "R-3m", "property": "Bader charges", "method": {"name": "r²SCAN, with Bader's analysis of the density", "program": "our DFT code", "known_error": "In our tests on over 100 crystals, our DFT code's and VASP's mean charges of an element differed by 0.01 e in the median, and by about 0.3 e at most, in perchlorates, where our DFT code's match a calculation with all the electrons."}, "notes": ["Sites are numbered by element in the order of the structure's list, and are given only where an element's atoms differ by 0.05 e or more.", "A Bader charge is not an oxidation state: in a salt it's usually smaller, and in an alloy it also counts how the atoms share the space.", "Our own script averages the atoms' charges, and gives any maximum of the density on a bond between two like atoms of a non-metal or metalloid to those atoms.", "Electrons between the atoms, as in an electride, count as an atom's unless the density has a maximum there."], "structure": {"cell": {"a": 5.598, "c": 27.671}, "sites": [["Ca", "6c", 0, 0, 0.3644], ["Ag", "3a", 0, 0, 0], ["Ag", "6c", 0, 0, 0.1666], ["Ag", "18h", 0.1649, 0.8351, 0.749], ["In", "3b", 0, 0, 0.5]], "relaxed_in": "r²SCAN", "starting_structure": "a calculated one from the Alexandria database"}, "values": {"mean_charges_e": {"Ca": 1.38, "Ag": -0.32, "In": 0.14}, "charges_of_unlike_sites_e": {"Ag1": -0.55, "Ag2": -0.09, "Ag3": -0.36}, "mean_basin_volumes_Å3": {"Ca": 14.9, "Ag": 21.4, "In": 27.6}}, "ground_state": {"method": "r²SCAN", "program": "our DFT code", "energy_above_hull_meV_per_atom": 91, "magnetic_order": "none"}, "run_times": {"this_property": ["Our DFT code, r²SCAN single point with Bader charges (12 atoms, 392 k-points): 52 s on 4 vCPUs (Intel Xeon)."]}}